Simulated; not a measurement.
{"formula": "La2CoCuAg", "space_group": "P2_1/m", "property": "altermagnetism and spin splitting", "method": {"name": "r²SCAN", "program": "dft", "known_error": "Its classing of a given order agreed with a second analysis for all 137 antiferromagnets in our tests, so it is as sure as the calculated order and structure."}, "notes": ["These values belong to the calculated collinear order, which may well not be the real one, and another order would have others.", "The remaining notes are on the crystal's structure and ground state.", "r²SCAN puts the magnetic metals Cr, Fe and Co too low in energy beside many of their compounds, so one that has been made can seem unstable, most of all where that element is among its competing phases.", "r²SCAN can give a metal moments that are too large, or that the real one lacks, and can choose the wrong order."], "caution": "The crystal's structure or ground state is in some doubt; see the notes after the results.", "structure": {"cell": {"a": 7.932, "b": 4.077, "c": 7.541, "beta": 103.8}, "sites": [["La", "2e", 0.1537, 0.25, 0.3536], ["La", "2e", 0.2845, 0.25, 0.897], ["Co", "2e", 0.9403, 0.25, 0.9529], ["Cu", "2e", 0.6252, 0.25, 0.7723], ["Ag", "2e", 0.57, 0.25, 0.3848]], "relaxed_in": "r²SCAN", "starting_structure": "a calculated one from the Alexandria database"}, "values": {"is_altermagnet": false, "largest_spin_moment_within_a_sphere_μB": 1.52}, "ground_state": {"method": "r²SCAN", "program": "dft", "energy_above_hull_meV_per_atom": 52, "magnetic_order": "antiferromagnetic", "kind_of_order_is_decided_in_this_method": false}, "notes_on_the_results": {"notes": ["In the calculated order, spins are parallel out to 6.20 Å, and opposed in all of the Co–Co pairs at 7.40 Å and in none at 7.47 Å. The real crystal's pattern can be another.", "It isn't an altermagnet, since a translation takes one spin's atoms to the other's, which makes the two spins' bands the same at every k-point. None of the orders that were searched is one.", "The remaining notes are on the crystal's structure and ground state.", "The crystal's relaxation moved far from the starting structure.", "The magnetic order is undecided, since the lowest states are too close to rank with confidence."]}}